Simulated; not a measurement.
{"formula": "Fr2(NO2)(NO3)", "space_group": "Ima2", "property": "electric field gradients and quadrupole couplings", "method": {"name": "r²SCAN", "program": "dft", "known_error": "In our tests on 74 crystals, 83 quadrupole couplings of various elements lay typically 10% from the measured ones, and within 25% four times in five, though small ones can be far off."}, "notes": ["The gradients are for atoms at rest. Vzz is the tensor's principal value of largest size. A coupling is the size of eQVzz/h, for the isotope's tabulated quadrupole moment Q (Stone, IAEA, INDC(NDS)-0833, 2021). A site's number counts its element's sites in the structure's order.", "We haven't compared a gradient at Fr with measurement, so the known error doesn't cover it.", "The values leave out spin–orbit coupling.", "The remaining notes are on the crystal's structure and ground state.", "Nearly all the compounds of Fr from which the hull is built are copies of like elements' compounds, so a missing competing phase is likelier than usual.", "The gap in r²SCAN is typically 20 to 30% too narrow, by our tests."], "caution": "Some of these results are doubtful; see the notes after them.", "values": {"sites": {"Fr": {"Vzz_1e21_V_per_m2": -5.07, "asymmetry": 0.27}, "N1": {"Vzz_1e21_V_per_m2": -11.9, "asymmetry": 0.34, "Vzz_axis": "along c", "isotope": "14N", "quadrupole_coupling_size_MHz": 5.89, "highest_NQR_line_MHz": 4.92}, "N2": {"Vzz_1e21_V_per_m2": -0.143, "asymmetry": 0.21, "Vzz_axis": "at 87° to its shortest bond (to O)", "isotope": "14N", "quadrupole_coupling_size_MHz": 0.071, "highest_NQR_line_MHz": 0.057}, "O1": {"Vzz_1e21_V_per_m2": 21.8, "asymmetry": 0.86, "isotope": "17O", "quadrupole_coupling_size_MHz": 13.5, "highest_NQR_line_MHz": 3.64}, "O2": {"Vzz_1e21_V_per_m2": -20.2, "asymmetry": 0.49, "isotope": "17O", "quadrupole_coupling_size_MHz": 12.5, "highest_NQR_line_MHz": 3.59}, "O3": {"Vzz_1e21_V_per_m2": 21.6, "asymmetry": 0.89, "isotope": "17O", "quadrupole_coupling_size_MHz": 13.4, "highest_NQR_line_MHz": 3.6}}}, "structure": {"cell": {"a": 17.778, "b": 6.737, "c": 6.118}, "sites": [["Fr", "8c", 0.1158, 0.0056, 0], ["N", "4a", 0, 0, 0.5061], ["N", "4b", 0.25, 0.0285, 0.5455], ["O", "4b", 0.25, 0.1759, 0.6721], ["O", "8c", 0.0009, 0.6569, 0.8947], ["O", "8c", 0.1887, 0.5448, 0.9843]], "relaxed_in": "r²SCAN", "starting_structure": "a guess, made by putting other elements into another crystal's structure, with its cell estimated from like compounds, by learned potentials and a fit to DFT's volumes"}, "ground_state": {"method": "r²SCAN", "program": "dft", "energy_above_hull_meV_per_atom": 9, "magnetic_order": "none"}, "notes_on_the_results": {"notes": ["By Löwdin's projections, N1's p orbital along the axis of Vzz holds 1.39 electrons, and the two across it 0.92 each on average; N2's p orbital along the axis of Vzz holds 1.16 electrons, and the two across it 0.98 each on average. These counts move charge from anions to cations, so they compare only between sites with like neighbours, and to about 0.03 electron. In our tests such counts followed large changes of a gradient, but not always those of about 10%.", "Where the asymmetry is near 1, Vzz's sign and axis say little."]}, "run_times": {"this_property": ["r²SCAN single point with electric field gradients (18 atoms, 120 k-points): 61 s on 4 vCPUs (Intel Xeon).", "r²SCAN single point (18 atoms, 120 k-points): 86 s on 4 vCPUs (Intel Xeon).", "Together these used 9.8 vCPU-minutes."]}}